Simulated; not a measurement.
{"formula": "Cs2In2(Te4O10)(TeO3)2", "space_group": "P-1", "property": "an insulator's quasiparticle gap, with spin–orbit coupling", "method": {"name": "G₀W₀ with spin–orbit coupling, starting from the crystal as relaxed in r²SCAN", "program": "dft", "run_in": "G₀W₀ with spin–orbit coupling", "as_run": ["G₀W₀ from r²SCAN, by the DFT code, on the structure that r²SCAN relaxed in the DFT code, with the screening's full dependence on frequency and without phonons. Each band edge is then moved as spin–orbit coupling moves it in r²SCAN."], "by_quantity": ["band gap, least direct gap: G₀W₀ from r²SCAN, plus r²SCAN's shift by spin–orbit coupling"], "in_general": "One step of many-body perturbation theory corrects the band edges, usually r²SCAN's. With elements beyond Ni, each then moves as spin–orbit coupling moves it in r²SCAN. Excitons and phonons are left out. On 23 heavy-atom crystals it missed measured gaps by 0.2 eV on average and 0.9 at worst, mostly too wide. Beyond those, CsF's was 0.8 too narrow. Copper's filled d levels make gaps about 1 eV too narrow, probably partly because our basis is incomplete. The DFT code calculates the quasiparticle levels, and r²SCAN's with and without the coupling. Our own scripts extrapolate the first in plane waves and k-points, interpolate them onto the crystal's denser bands, and add the coupling's effect.", "caveats": ["No parameter was fitted to measurement, but r²SCAN is G₀W₀'s usual start here because it came nearest to measured gaps in tests, which may have included this crystal."]}, "notes": ["G₀W₀ from r²SCAN, by the DFT code, on the structure that r²SCAN relaxed in the DFT code, with the screening's full dependence on frequency and without phonons. Each band edge is then moved as spin–orbit coupling moves it in r²SCAN."], "caution": "Some of these results are doubtful; see the notes after them.", "structure": {"cell": {"a": 5.831, "b": 7.849, "c": 11.349, "alpha": 79.27, "beta": 89.44, "gamma": 70.03}, "sites": [["Cs", "2i", 0.1743, 0.6128, 0.3385], ["In", "1a", 0, 0, 0], ["In", "1f", 0.5, 0, 0.5], ["Te", "2i", 0.0721, 0.8276, 0.6524], ["Te", "2i", 0.2191, 0.5136, 0.9206], ["Te", "2i", 0.4856, 0.0227, 0.1655], ["O", "2i", 0.1108, 0.4708, 0.1016], ["O", "2i", 0.1683, 0.222, 0.4278], ["O", "2i", 0.1724, 0.7611, 0.9194], ["O", "2i", 0.2278, 0.5778, 0.7341], ["O", "2i", 0.2413, 0.127, 0.9025], ["O", "2i", 0.2761, 0.8928, 0.1477], ["O", "2i", 0.2884, 0.8168, 0.5296], ["O", "2i", 0.4076, 0.0775, 0.6733]], "relaxed_in": "r²SCAN", "starting_structure": "a measured one from the Crystallography Open Database"}, "values": {"band_gap_by_G₀W₀_plus_r²SCAN's_shift_by_spin–orbit_coupling_in_eV": 5.22, "least_direct_gap_by_G₀W₀_plus_r²SCAN's_shift_by_spin–orbit_coupling_in_eV": 5.24, "excess_of_the_least_direct_gap_over_the_band_gap_by_G₀W₀_plus_r²SCAN's_shift_by_spin–orbit_coupling_in_eV": 0.02}, "notes_on_the_results": {"notes": ["Band gap in G₀W₀, with spin–orbit coupling: 5.22 eV, indirect, from a point near k = (0.26, 0.52, 0.41) to the zone-boundary point k = (0.5, 0.5, 0.5). At their nearest, the two edges' k-points lie 0.29 Å⁻¹ apart. The least direct gap is 5.24 eV, at a point near k = (0.43, 0.62, 0.54). Other k-points, in another valley or along a flat band, lie so near an edge in energy that whether the gap is direct is too close to tell. Taken at face value, the valence band is 0.04 eV lower at the zone-boundary point k = (0, 0.5, 0.5) than at a point near k = (0.26, 0.52, 0.41), and the conduction band is 0.01 eV higher at the zone-boundary point k = (0.5, 0.5, 0) than at the zone-boundary point k = (0.5, 0.5, 0.5). Here k is in the reciprocal axes of the conventional cell. Without the coupling the band gap is 5.24 eV. The steps and the error that follow are of that gap.", "In r²SCAN, G₀W₀'s two edge states lie 3.56 eV apart. With bare exact exchange in place of r²SCAN's exchange and correlation they would lie 11.3 eV apart, so screening takes back 6.1 eV. The quasiparticles' weights Z are 0.77 at the top and 0.81 at the bottom.", "Convergence: 12 k-points, with the screening and the empty bands cut off at 100 eV, give an unconverged 4.97 eV. Extrapolating the mesh, from 6 and 12 points, changes that by +0.02 eV. Extrapolating the basis, by runs with harder PAW files and cutoffs of up to 260 eV on a coarser mesh, and by a remainder that is fitted to higher cutoffs in small cells, changes it by +0.25 eV. An edge lies between the mesh's points, where the correction is interpolated. The numerical error is about ±0.08 eV, mostly from the basis."], "on_the_method": {"caveats": ["An edge lies between the mesh's points, where the correction is interpolated. The numerical error is about ±0.08 eV, mostly from the basis."], "uncertainty_of_the_calculation": {"band gap": "0.08 eV"}}}, "run_times": {"this_calculation": ["G₀W₀@r²SCAN quasiparticle energies with their ground state, 2 runs (26 atoms): 23 s (6 k-points, 1,205 bands, 100 eV screening cutoff) and 61 s (2 k-points, 2,431 bands, 165 eV screening cutoff) on 16 vCPUs (AMD EPYC).", "G₀W₀@r²SCAN quasiparticle energies with their ground state, 2 runs (26 atoms): 59 s (12 k-points, 1,205 bands, 100 eV screening cutoff) and 1.8 min (2 k-points, 4,685 bands, 260 eV screening cutoff) on 60 vCPUs (AMD EPYC).", "G₀W₀@r²SCAN quasiparticle energies with their ground state, 2 runs (26 atoms, 2 k-points): 27 s (1,205 bands, 100 eV screening cutoff) and 87 s (1,296 bands, 105 eV screening cutoff) on 4 vCPUs (AMD EPYC).", "r²SCAN single point with band energies, 2 runs (26 atoms, 24 k-points): 5 s (bands at 4 k-points) and 12 s (bands at 7 k-points) on 16 vCPUs.", "r²SCAN+SOC single point with band energies (26 atoms, 24 k-points, with a search for the band edges over many further k-points): 40 s on 16 vCPUs (AMD EPYC).", "Together these used 3.6 vCPU-hours."]}}